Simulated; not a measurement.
{"formula": "C12H13N3O3", "space_group": "P-1", "property": "orbital make-up of the electronic states", "method": {"name": "r²SCAN+rVV10, with Löwdin's projections of the states", "program": "our DFT code", "known_error": "In our tests on 61 crystals, our DFT code and VASP agreed within 0.05 eV on a centre and 1 point on a share nine times in ten, but another choice of orbitals often changes a share by 10 to 60% of itself, and typically moves a centre by 0.1 eV, or by 0.3 for an early metal's d and 0.7 for a metal's p."}, "notes": ["Our DFT code projects the states on free atoms' orbitals, made orthogonal by Löwdin's method, and our own script averages over energy, so counts and shares are approximate.", "A shell's centre is the mean energy of the middle 80% of its filled states, over all its element's atoms, and its marks are the means around their 10% and 90% points. Its count includes its share of the bonds, so a formally empty shell has one too.", "Energies are from the valence-band top, and states are counted down to −12 eV. A shell may have gaps between its marks, so its centre is a mean and needn't be a level. Weight in a distant band can pull a mark far out, and the centre too.", "The shares of the highest filled and the lowest empty state are means over any states that are degenerate with them. Those within 0.3 eV can differ, since a flatter band nearby can outweigh that state.", "The rest of the states lies in shells that aren't named, such as most elements' outer s, or in no orbital, as between the atoms."], "caution": "Some of these results are doubtful; see the notes after them.", "structure": {"cell": {"a": 6.61, "b": 8.842, "c": 9.577, "alpha": 95.72, "beta": 101.54, "gamma": 92.63}, "sites": [["C", "2i", 0.1641, 0.2272, 0.0653], ["C", "2i", 0.17, 0.1197, 0.1617], ["C", "2i", 0.2245, 0.3795, 0.1133], ["C", "2i", 0.1904, 0.8893, 0.3769], ["C", "2i", 0.1857, 0.6923, 0.5459], ["C", "2i", 0.235, 0.1627, 0.3097], ["C", "2i", 0.2399, 0.0508, 0.411], ["C", "2i", 0.2905, 0.4233, 0.2598], ["C", "2i", 0.2274, 0.6706, 0.6862], ["C", "2i", 0.2948, 0.3168, 0.3572], ["C", "2i", 0.2793, 0.9608, 0.6152], ["C", "2i", 0.3209, 0.9335, 0.7568], ["H", "2i", 0.1115, 0.1921, 0.9517], ["H", "2i", 0.1146, 0.2961, 0.7602], ["H", "2i", 0.1245, 0.0013, 0.1237], ["H", "2i", 0.1325, 0.6027, 0.4592], ["H", "2i", 0.2228, 0.4634, 0.038], ["H", "2i", 0.2158, 0.5589, 0.7222], ["H", "2i", 0.2788, 0.2552, 0.6731], ["H", "2i", 0.3399, 0.5416, 0.2971], ["H", "2i", 0.3462, 0.3518, 0.4711], ["H", "2i", 0.3037, 0.7707, 0.1391], ["H", "2i", 0.3312, 0.7712, 0.8968], ["H", "2i", 0.3792, 0.0232, 0.843], ["H", "2i", 0.4792, 0.286, 0.8787], ["O", "2i", 0.1365, 0.8028, 0.2606], ["O", "2i", 0.2546, 0.3293, 0.7514], ["O", "2i", 0.3956, 0.7563, 0.0709], ["N", "2i", 0.2142, 0.837, 0.5096], ["N", "2i", 0.2942, 0.0893, 0.5548], ["N", "2i", 0.2954, 0.791, 0.7893]], "relaxed_in": "r²SCAN+rVV10", "starting_structure": "a measured one from the Crystallography Open Database"}, "values": {"filled_shells": {"C 2p": {"electrons_per_atom": 2.6, "centre_eV": -5.72, "lower_mark_eV": -10.0, "upper_mark_eV": -1.7}, "H 1s": {"electrons_per_atom": 0.6, "centre_eV": -7.15, "lower_mark_eV": -10.1, "upper_mark_eV": -4.1}, "O 2p": {"electrons_per_atom": 4.9, "centre_eV": -4.65, "lower_mark_eV": -8.6, "upper_mark_eV": -2.1}, "N 2p": {"electrons_per_atom": 3.2, "centre_eV": -6.12, "lower_mark_eV": -10.2, "upper_mark_eV": -1.9}}, "shares_within_0.3_eV_of_the_valence_band_top_percent": {"C 2p": 59, "O 2p": 19, "N 2p": 19, "H 1s": 1, "the rest": 2}, "shares_within_0.3_eV_of_the_conduction_band_bottom_percent": {"C 2p": 67, "N 2p": 29, "O 2p": 1, "the rest": 3}, "shares_of_the_highest_filled_state_percent": {"C 2p": 55, "N 2p": 26, "O 2p": 16, "H 1s": 1, "the rest": 2}, "shares_of_the_lowest_empty_state_percent": {"C 2p": 66, "N 2p": 30, "O 2p": 1, "the rest": 3}}, "ground_state": {"method": "r²SCAN+rVV10", "program": "our DFT code", "energy_above_hull_meV_per_atom": 179, "magnetic_order": "none"}, "notes_on_the_results": {"notes": ["What a shell has below the lowest energy that is counted, as in the 2s bands of N, O and F, is left out, so its count can be short. That limit may run through a band here, so the marks and centres of H 1s and N 2p may depend on it.", "The remaining notes are on the crystal's structure and ground state.", "Its volume ends 7% smaller than in the measured structure from which it began. The calculation leaves out thermal and zero-point expansion.", "In our tests on crystals of molecules, so narrow a gap in r²SCAN+rVV10 was typically 25 to 40% narrower than HSE06's, which may itself be too narrow."]}, "run_times": {"this_property": ["Our DFT code, r²SCAN+rVV10 single point with density of states (62 atoms, 36 k-points, 378-point k-mesh for the density of states): 1.8 min on 16 vCPUs (AMD EPYC)."]}}